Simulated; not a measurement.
{"formula": "La3SbN2", "space_group": "Pmmn", "property": "Seebeck coefficient against doping and temperature", "of": {"carriers": "holes"}, "method": {"name": "Boltzmann equation at a constant relaxation time, on r²SCAN's bands with spin–orbit coupling", "program": "The DFT code and BoltzTraP2 26.3.1", "known_error": "In our tests on 18 doped crystals with gaps under 1 eV in r²SCAN, it missed 76 measured coefficients by 24 μV/K in the median, and nine in ten by under 100. Our checks add no k-points between the lines that a note describes, so a value can occasionally be off by several times what they show, above all where many bands cross near an edge, as in a supercell."}, "notes": ["Each mass is that of one parabolic band with as many holes and the same conductivity or Seebeck coefficient. Those are of the holes alone, and count the undoped crystal's own among them.", "While one sign of carrier conducts, the coefficient depends on how the relaxation time changes with energy, and not on its length. The second set of values has scattering in proportion to the density of states, which in doped crystals missed measurements by more, nearly always falling short, and sometimes had the wrong sign.", "The highest power factor is sought among the dopings of 10¹⁷ to 10²¹ per cm³ that give the coefficient the carriers' own sign, and leave the Fermi level within 0.5 eV of the gap.", "Doping only moves the Fermi level in the static crystal's bands, which is crude at 10²¹ per cm³. Phonon drag and polarons are left out, and whether the crystal can be so doped or so heated isn't calculated."], "caution": "Some of these results are doubtful; see the notes after them.", "structure": {"origin_choice": 2, "cell": {"a": 4.385, "b": 12.608, "c": 5.341}, "sites": [["La", "2a", 0.25, 0.25, 0.2226], ["La", "4e", 0.25, 0.0258, 0.7498], ["Sb", "2b", 0.25, 0.75, 0.3077], ["N", "4e", 0.25, 0.0588, 0.1826]], "relaxed_in": "r²SCAN", "starting_structure": "a calculated one from the Alexandria database"}, "values": {"net_doping_per_cm3": [1e+18, 1e+19, 1e+20, 1e+21], "seebeck_coefficient_microvolt_per_K": {"300 K": [253, 247, 90, null], "600 K": [35, 183, 144, null], "900 K": [30, 84, 166, 33]}, "seebeck_coefficient_with_scattering_by_density_of_states_microvolt_per_K": {"300 K": [97, 205, 60, null], "600 K": [-61, 72, 106, null], "900 K": [-29, 6, 116, -11]}, "seebeck_coefficient_by_axis_microvolt_per_K": {"a": {"300 K": [279, 254, 96, null], "600 K": [81, 213, 150, null], "900 K": [78, 127, 175, 33]}, "b": {"300 K": [177, 190, 31, null], "600 K": [-95, 44, 81, null], "900 K": [-93, -59, 97, 122]}, "c": {"300 K": [211, 240, 80, null], "600 K": [-38, 128, 132, null], "900 K": [-52, 2, 146, 26]}}, "conductivity_over_relaxation_time_1e18_per_ohm_m_s": {"300 K": [0.11, 0.73, 8.0, null], "600 K": [0.92, 1.2, 7.7, null], "900 K": [2.5, 2.7, 7.6, 44]}, "conductivity_over_relaxation_time_by_axis_1e18_per_ohm_m_s": {"a": {"300 K": [0.21, 1.5, 17, null], "600 K": [1.8, 2.4, 17, null], "900 K": [4.9, 5.3, 17, 100]}, "b": {"300 K": [0.019, 0.11, 0.53, null], "600 K": [0.13, 0.13, 0.45, null], "900 K": [0.3, 0.28, 0.42, 2.4]}, "c": {"300 K": [0.094, 0.61, 6.1, null], "600 K": [0.87, 0.99, 5.6, null], "900 K": [2.4, 2.4, 5.4, 26]}}, "undoped_seebeck_coefficient_microvolt_per_K": {"300 K": -38, "600 K": 12, "900 K": 24}, "undoped_seebeck_coefficient_with_scattering_by_density_of_states_microvolt_per_K": {"300 K": -175, "600 K": -76, "900 K": -33}, "undoped_seebeck_coefficient_by_axis_microvolt_per_K": {"a": {"300 K": -1, "600 K": 58, "900 K": 72}, "b": {"300 K": -104, "600 K": -110, "900 K": -97}, "c": {"300 K": -95, "600 K": -60, "900 K": -58}}, "undoped_conductivity_over_relaxation_time_1e18_per_ohm_m_s": {"300 K": 0.084, "600 K": 0.92, "900 K": 2.5}, "undoped_conductivity_over_relaxation_time_by_axis_1e18_per_ohm_m_s": {"a": {"300 K": 0.15, "600 K": 1.7, "900 K": 4.9}, "b": {"300 K": 0.016, "600 K": 0.14, "900 K": 0.3}, "c": {"300 K": 0.082, "600 K": 0.89, "900 K": 2.4}}, "undoped_carriers_of_each_sign_per_cm3": {"300 K": 4.9e+17, "600 K": 5.6e+18, "900 K": 1.7e+19}, "fermi_level_below_the_valence_band_top_eV": {"300 K": [-0.06, 0.0, 0.11, null], "600 K": [-0.09, -0.05, 0.09, null], "900 K": [-0.1, -0.08, 0.07, 0.49]}, "conductivity_mass_in_electron_masses": {"300 K": [0.39, 0.39, 0.35, null], "600 K": [0.37, 0.37, 0.37, null], "900 K": [0.38, 0.38, 0.39, 0.65]}, "seebeck_mass_in_electron_masses": {"300 K": [0.69, 0.68, 0.69, null], "600 K": [0.66, 0.66, 0.63, null], "900 K": [0.61, 0.61, 0.59, 0.37]}, "highest_power_factor_over_relaxation_time_1e10_W_per_m_K2_s": {"300 K": 6.7, "600 K": 16, "900 K": 22}, "doping_at_that_power_factor_per_cm3": {"300 K": 8e+19, "600 K": 1e+20, "900 K": 2e+20}, "seebeck_coefficient_at_that_power_factor_microvolt_per_K": {"300 K": 105, "600 K": 144, "900 K": 143}, "gap_of_these_bands_eV": 0.15}, "ground_state": {"method": "r²SCAN", "program": "dft", "energy_above_hull_meV_per_atom": 13, "magnetic_order": "none"}, "notes_on_the_results": {"notes": ["The undoped crystal's own electrons and holes change the coefficient by 10 μV/K or more up to 10¹⁸ per cm³ at 300 K, up to 10¹⁹ at 600 K and up to 10²⁰ at 900 K, and the second set's often at heavier doping and lower temperature too. Those values hang on the gap, and on giving electrons and holes the same relaxation time. r²SCAN usually makes a gap too narrow. HSE06 gives these bands a gap of 0.25 eV.", "The bands have a gap of 0.15 eV, against a gap of 0.14 eV without spin–orbit coupling. r²SCAN puts empty f bands too low and filled ones too high, so these results would be unreliable if the narrow f bands of La lay near a band edge, which this calculation doesn't tell.", "The sums count the calculated bands' states within 1.2 eV of the band edges, with BoltzTraP2's limit on the Fermi function's argument (fd._FD_XMAX) set to 60. For the second set, our script finds the mean squared velocity at each energy in bins of 0.005 meV, on up to eight randomly shifted k-meshes.", "BoltzTraP2 interpolated the bands from 384 k-points that symmetry leaves distinct, and misses further points near the edges by about 2 meV. The crystal's lattice planes lie up to 12.6 Å apart, so each k-point near a band edge was put on a line of 16 across the zone, at right angles to those planes. As a check, the sums were repeated with lines of half as many, and with a Fourier series that is smoother from one line to the next, and on a coarser mesh of the interpolated bands, each time with other random shifts. That changes the given tables of Seebeck coefficients and conductivities by 5% or less, with a coefficient's size taken as at least 86 μV/K and at most 500.", "The undoped values hang on the gap, and the coefficient above all on the assumption that electrons and holes have the same relaxation time. At 600 and 900 K the two sets disagree even in its sign, so the bands alone don't settle it.", "A null Seebeck coefficient at one doping is where the Fermi level would lie over 0.5 eV beyond the gap, which wasn't calculated.", "The values without an axis are for grains of all orientations side by side. It can conduct under 5% as well along b as it does at best, so the coefficient there is of little use, and a few carriers of the other sign can set it.", "The remaining notes are on the crystal's structure and ground state.", "In r²SCAN, a gap as narrow as this crystal's is often half the real one, or less."]}, "run_times": {"this_property": ["r²SCAN+SOC single point with band energies, 4 runs (12 atoms, 72 k-points): from 27 s (bands at 56 k-points) to 90 s (bands at 80 k-points) on 16 vCPUs, summing to 3.7 min.", "r²SCAN+SOC single point with band energies (12 atoms, 72 k-points, bands at 195 k-points): 1.8 min on 16 vCPUs (Intel Xeon).", "BoltzTraP2, band interpolation and Boltzmann transport, 4 runs (12 atoms, 9 bands): from 16 s to 27 s (both of those: 384 irreducible k-points) on 4 vCPUs (AMD EPYC), summing to 79 s.", "Together these used 94 vCPU-minutes."]}}